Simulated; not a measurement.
{"formula": "Zr2Ru4Ga3", "space_group": "C2/m", "property": "magnetic moments under pressure", "method": {"name": "r²SCAN, from cells of slightly less and more volume with the shape and atoms relaxed, at 0 K", "program": "dft", "known_error": "In our tests of r²SCAN on three strongly magnetic metals, the net moment's fall with pressure was within 12% of the measured one in two of them, but three times too small in YFe₂, and in 29 crystals whose d ln m/d ln V was 1 or more, another meta-GGA found no magnetic order in half, and typically differed by a factor of two in the rest."}, "caution": "The crystal's structure or ground state is in some doubt; see the notes after the results.", "structure": {"cell": {"a": 7.997, "b": 4.354, "c": 8.061, "beta": 97.01}, "sites": [["Zr", "4i", 0.3112, 0, 0.7744], ["Ru", "4i", 0.039, 0, 0.3507], ["Ru", "4i", 0.349, 0, 0.1075], ["Ga", "2a", 0, 0, 0], ["Ga", "4i", 0.3595, 0, 0.4223]], "relaxed_in": "r²SCAN", "starting_structure": "a calculated one from the Alexandria database"}, "values": {"log_moment_slope_with_log_volume": 4.46, "hydrostatic_bulk_modulus_GPa": 189}, "ground_state": {"method": "r²SCAN", "program": "dft", "energy_above_hull_meV_per_atom": 65, "magnetic_order": "ferromagnetic", "kind_of_order_is_decided_in_this_method": false}, "notes_on_the_results": {"notes": ["With 2% less and more volume (steps of 0.02 in ln V), and the shape and atoms relaxed, in the same magnetic order, the pressure changes by +3.95 and −3.61 GPa, which is a bulk modulus of 189 GPa. Each 1% of volume changes a by 0.31%, b by 0.35% and c by 0.33%, and the angles too.", "The integral of the spin density's size, which is 0.05 μB per atom, changes by −8.63% when squeezed and by +9.20% when stretched, so d ln m/d ln V is 4.46. The net moment changes by −0.021 and +0.022 μB per formula unit.", "The remaining notes are on the crystal's structure and ground state.", "The magnetic order is undecided, since the lowest states are too close to rank with confidence. DFT often gives a metal weak moments that the real one lacks, so this one's may not be real."]}, "run_times": {"this_property": ["r²SCAN relaxation in a fixed cell, 9 runs (9 atoms, 640 k-points, spin-polarised): from 61 s to 1.7 min (both of those: 3 steps) on 16 vCPUs (Intel Xeon), summing to 13 min."]}}